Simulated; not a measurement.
{"formula": "MgZn4O5", "space_group": "P3m1", "property": "point defect", "of": {"defect": "Li on Mg's site", "site": ["Mg", "1a", 0, 0, 0.1993]}, "method": {"name": "r²SCAN supercell at one k-point, searched from several starting structures in PBEsol, corrected for its size, and set against HSE06's band edges", "program": "VASP 6.6.1, with our DFT code for the band edges and the permittivity, and pydefect 0.10.1 for the correction", "known_error": "Twenty-four acceptors' levels were 0.26 eV from measured ones on average, and mostly too deep; formation energies were 0.5 eV off for Schottky and Frenkel pairs, nearly all in halides, and a like calculation of neutral oxygen vacancies was 0.8 eV off."}, "notes": ["Charges from +1 to −1 were calculated, in a supercell of 180 atoms whose images lie 9.7 Å apart. There, at one mean-value k-point, away from Γ, VASP relaxed eleven defect structures with PBEsol, and then, with r²SCAN, the best at each charge that the defect held. A relaxation stops, often at its first step in the second functional, once it is predicted to gain under 4 meV more in the first or 8 meV in the second, and that gain is counted. One that runs out of steps may have up to 50 meV left. The size correction (after Kumagai and Oba) uses a static permittivity of 8.1 to 8.7 by axis. Of two sites it is on the one that is lowest at a charge of −1, by 0.09 eV in PBEsol. Its other charges were started only there, and on another site its levels may differ.", "Only the nearest neighbours are listed, so longer bonds may be left out.", "The remaining notes are on the crystal's structure and ground state.", "The gap of an oxide of Zn, Cd, In or tetravalent Sn in r²SCAN is often half the real one."], "caution": "Some of these results are doubtful; see the notes after them.", "values": {"stable_charges": null, "transition_levels": null, "formation_energy_with_fermi_level_at_valence_band_top_eV": null, "formation_energy_with_fermi_level_in_mid_gap_eV": null}, "structure": {"cell": {"a": 3.245, "c": 25.895}, "sites": [["Mg", "1a", 0, 0, 0], ["Mg", "1a", 0, 0, 0.1993], ["Zn", "1a", 0, 0, 0.3981], ["Zn", "1a", 0, 0, 0.5985], ["Zn", "1a", 0, 0, 0.799], ["Zn", "1b", "1/3", "2/3", 0.0984], ["Zn", "1b", "1/3", "2/3", 0.2978], ["Zn", "1b", "1/3", "2/3", 0.4983], ["Zn", "1b", "1/3", "2/3", 0.6988], ["Zn", "1b", "1/3", "2/3", 0.8992], ["O", "1a", 0, 0, 0.1229], ["O", "1a", 0, 0, 0.3215], ["O", "1a", 0, 0, 0.522], ["O", "1a", 0, 0, 0.7224], ["O", "1a", 0, 0, 0.9235], ["O", "1b", "1/3", "2/3", 0.0221], ["O", "1b", "1/3", "2/3", 0.2214], ["O", "1b", "1/3", "2/3", 0.4218], ["O", "1b", "1/3", "2/3", 0.6222], ["O", "1b", "1/3", "2/3", 0.8227]], "relaxed_in": "r²SCAN", "starting_structure": "a calculated one from the Materials Project"}, "ground_state": {"method": "r²SCAN", "program": "our DFT code", "energy_above_hull_meV_per_atom": 22, "magnetic_order": "none"}, "notes_on_the_results": {"notes": ["The band edges are HSE06's, by our DFT code, 2.7 eV apart. Aligned by the mean electrostatic potential, HSE06's valence-band top lies 0.92 eV below r²SCAN's, and its conduction-band bottom 0.35 eV above r²SCAN's, whose gap is 1.45 eV with the supercell's settings. Unless it is said below, a deep level stays put while those edges move, so its depth changes by that edge's shift.", "The defect's levels aren't settled, since at a charge of 0 a run didn't finish or didn't settle.", "The study goes on without counting those runs of the defect, so none of the numbers below is settled. As the Fermi level rises through the gap, the defect's charge goes from 0 to −1. (0/−1) lies 0.37 eV above the valence-band top and 2.36 eV below the conduction-band bottom: its hole traps itself on a single O (one with 1 Li and 3 Zn neighbours). That comes from the closed shell's own orbital, counted from the band edge, which avoids the self-interaction that spreads such a carrier. This level moves with that edge, so HSE06's shift is no part of its depth.", "At a charge of −1, it has 4 O at 1.98 to 2.02 Å, where Mg had 4 O at 1.96 Å. At a charge of 0 the defect has the trapped hole. 66% of its orbital is on one O. The O's 3 bonds to Zn, of 1.93 Å, lengthen by 0.05 Å, and its bond to Li, of 2.02 Å, lengthens by 0.43 Å. The O moves 0.22 Å relative to those neighbours.", "Formation energy, not settled: 0.58 eV with the Fermi level in mid-gap (1.58 eV at the valence-band top and −0.78 eV at the conduction-band bottom), under the conditions of growth that favour the defect most, with chemical potentials, counted from the elements at 0 K, of −2.47 eV for Li and −4.85 eV for Mg, in equilibrium with O₂ gas at 1000 K and 1 bar, solid MgO from the Materials Project, solid ZnO from the Materials Project and solid Li₁₀Zn₄O₉ from the Materials Project. Where the energy is below zero, the defect would form until it had moved the Fermi level. These energies put the crystal 22 meV per atom above its competing phases of other formulas, which is within the functional's error, so it is taken as level with them, which narrows the chemical potentials' range or fixes them.", "At a charge of 0 the defect can capture an electron from the conduction-band bottom, which frees 2.36 eV. Its luminescence isn't settled, since its levels aren't, so these numbers are only for information. The atoms then move, by 2.1 amu^½ Å in mass-weighted distance, and give 0.72 eV to phonons, so the emission peaks at 1.63 eV. Of that relaxation, 0.07 eV is the correction for the cell's size, mostly for the ions' polarisation beyond it. The motion and its forces are only those within the cell. By the forces that set off that motion, the phonons' mean energy is 58 meV, and so the Huang–Rhys factor is 12. That makes the band 0.48 eV wide at half its height in the cold, and 0.54 eV at 300 K. The two states' parabolas cross 0.92 eV up, which is the classical barrier to capture without light. Any error in HSE06's gap passes into these energies.", "At a charge of 0 at least one starting structure didn't settle, or rearranged the whole cell, and is left out. Not every starting structure settled in the search for a distortion that traps a hole at a charge of −1, so a lower state at a charge of 0 may have been missed."]}, "run_times": {"this_property": ["Our DFT code, r²SCAN single point (20 atoms, 49 k-points): 9 s on 4 vCPUs (AMD EPYC).", "Our DFT code, HSE06 single point (20 atoms, 144 k-points): 2.2 min on 16 vCPUs (AMD EPYC).", "Our DFT code, r²SCAN single point with band energies (20 atoms, 144 k-points, bands at 4 k-points): 19 s on 4 vCPUs (AMD EPYC).", "Our DFT code, r²SCAN DFPT Γ-point phonons, permittivity and Born charges with their ground state (20 atoms, 144 k-points, further k-points of its own for the field's response): 92 s on 16 vCPUs (AMD EPYC).", "pydefect, finite-size charge corrections, 14 runs: 2 to 5 s each on 4 vCPUs, summing to 46 s.", "Its runs, timed or not, include those on the perfect crystal, and any on an element, but not those behind its hull of competing phases."]}}